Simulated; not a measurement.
{"formula": "BaBi2B4O10", "space_group": "P2_1/c", "property": "point defect", "of": {"defect": "Bi vacancy", "site": ["Bi", "4e", 0.273, 0.6493, 0.6283]}, "method": {"name": "r²SCAN supercell at one k-point, searched from several starting structures in PBEsol, corrected for its size, and set against HSE06's band edges", "program": "VASP 6.6.1, with our DFT code for the band edges and the permittivity, and pydefect 0.10.1 for the correction", "known_error": "This sort of defect wasn't checked systematically, but donors' levels deeper than 0.1 eV were 0.4 eV from measured ones on average, and anion vacancies' 0.6 eV, and localised holes were up to 0.8 eV too deep; formation energies were 0.5 eV off for Schottky and Frenkel pairs, nearly all in halides, and a like calculation of neutral oxygen vacancies was 0.8 eV off."}, "notes": ["At a charge of −1 or above, the vacancy's holes can bond the anions around it in many ways. So further starting structures brought those anions together, or moved one towards the empty site. The most promising new structures, if any, were also relaxed in r²SCAN, and count where it finds them clearly lower. A still lower one isn't ruled out.", "The remaining notes are on the crystal's structure and ground state.", "With spin–orbit coupling a gap in r²SCAN is usually too narrow, so it needn't be nearer the real one than the gap without."], "caution": "Some of these results are doubtful; see the notes after them.", "values": {"host_band_gap_eV": 4.7, "stable_charges": [2, 1, -2, -3], "transition_levels": [{"charges": "+2/+1", "above_valence_band_eV": 0.68, "below_conduction_band_eV": 4.02}, {"charges": "+1/-2", "above_valence_band_eV": null, "below_conduction_band_eV": null}, {"charges": "-2/-3", "above_valence_band_eV": 2.38, "below_conduction_band_eV": 2.32, "kind": "hole localised at the defect"}], "formation_energy_with_fermi_level_at_valence_band_top_eV": {"+3": 3.26, "+2": 3.03, "+1": 3.71, "0": 5.25, "-1": 6.28, "-2": 7.11, "-3": 9.48}, "formation_energy_with_fermi_level_in_mid_gap_eV": 2.41, "growth_for_these_energies": {"favours_the_defect": "most", "chemical_potentials_from_elements_at_0_K_eV": {"Bi": -1.81}, "in_equilibrium_with": ["O₂ gas at 1000 K and 1 bar", "solid BaB₄O₇ from the Materials Project"]}, "opposite_growth": {"chemical_potentials_from_elements_at_0_K_eV": {"Bi": 0.0}, "in_equilibrium_with": ["elemental Bi"], "adds_to_formation_energy_eV": 1.81}, "unpaired_electrons": {"+2": 1, "+1": 2, "-2": 1, "-3": 0}, "capture_of_a_carrier": {"charge_before": -2, "captures": "electron", "zero_phonon_line_eV": 2.32, "relaxation_energy_eV": 1.17, "mean_phonon_energy_meV": 105, "huang_rhys_factor": null, "classical_barrier_to_nonradiative_capture_eV": 0.28, "emission_peak_if_radiative_eV": 1.15, "emission_width_at_300_K_eV": 0.84}}, "structure": {"cell": {"a": 10.173, "b": 6.392, "c": 12.491, "beta": 102.99}, "sites": [["Ba", "4e", 0.1276, 0.0936, 0.3765], ["Bi", "4e", 0.273, 0.6493, 0.6283], ["Bi", "4e", 0.4834, 0.178, 0.6169], ["B", "4e", 0.0063, 0.1094, 0.1048], ["B", "4e", 0.1971, 0.1292, 0.659], ["B", "4e", 0.2166, 0.5842, 0.3276], ["B", "4e", 0.3879, 0.2049, 0.8297], ["O", "4e", 0.0556, 0.5818, 0.6374], ["O", "4e", 0.0889, 0.2353, 0.5766], ["O", "4e", 0.1264, 0.6641, 0.3996], ["O", "4e", 0.1323, 0.0083, 0.73], ["O", "4e", 0.2733, 0.5024, 0.0966], ["O", "4e", 0.2874, 0.7272, 0.7982], ["O", "4e", 0.2889, 0.2124, 0.2257], ["O", "4e", 0.313, 0.0653, 0.8885], ["O", "4e", 0.4385, 0.124, 0.4054], ["O", "4e", 0.4959, 0.0965, 0.7901]], "relaxed_in": "r²SCAN", "starting_structure": "a calculated one from the Materials Project"}, "ground_state": {"method": "r²SCAN", "program": "our DFT code", "energy_above_hull_meV_per_atom": 0, "magnetic_order": "none"}, "notes_on_the_results": {"notes": ["Charges from +3 to −3 were calculated, in a supercell of 136 atoms whose images lie 12.0 Å apart. There, at one mean-value k-point, away from Γ, VASP relaxed 62 defect structures with PBEsol, and then, with r²SCAN, the best at each charge that the defect held. A relaxation stops, often at its first step in the second functional, once it is predicted to gain under 4 meV more in the first or 8 meV in the second, and that gain is counted. One that runs out of steps may have up to 50 meV left. The size correction (after Kumagai and Oba) uses a static permittivity of 11.1 to 16.0 by axis. Of two sites it is on the one that is lowest at a charge of −3, by 0.26 eV in PBEsol. Its other charges were started only there, and on another site its levels may differ.", "Aligned by the mean electrostatic potential, HSE06's valence-band top lies 0.59 eV below r²SCAN's, and its conduction-band bottom 0.22 eV above r²SCAN's, whose gap is 3.89 eV with the supercell's settings. These values leave out spin–orbit coupling, which narrows the ground state's gap by 0.41 eV. Unless it is said below, a deep level stays put while those edges move, so its depth changes by that edge's shift.", "The level (+1/−2) isn't settled, since if the localised hole comes out too deep, it comes out too near the valence band. The crossing (+1/−3) doesn't depend on that, and lies 1.44 eV above the valence-band top. At the level (−2/−3) the hole is localised on a single O (one with 1 B and 2 Ba neighbours). Its energy is taken from the orbital that it empties, in the distorted cell with that orbital filled, since r²SCAN would spread it out, and moves with the valence-band top from r²SCAN to HSE06.", "At a charge of −3, its 5 nearest O (at first 2.15 to 2.60 Å away) move by up to 0.3 Å outwards. At a charge of +1, with two unpaired electrons and 93% of the atoms' spin on two O, one O atom nearby moves 2.2 Å, into the empty site, and then has 1 O at 1.23 Å. At a charge of +2, with one unpaired electron and 90% of the atoms' spin on three O, one O atom nearby moves 2.2 Å, into the empty site, and then has 1 O at 1.21 Å, while one other O atom moves 1.5 Å towards the site. At a charge of −2 the defect has the localised hole. 81% of its orbital is on one O, with 7% on another O nearby. The first O's bond to B, of 1.30 Å, lengthens by 0.06 Å, and its 2 bonds to Ba, of 2.63 to 2.91 Å, lengthen by between 0.06 and 0.26 Å.", "At a charge of +3 it or the atoms near it can rearrange, but the best such structure that was found misses being stable by 0.23 eV where it comes nearest: one O atom nearby moves 2.9 Å, into the empty site, and then has 1 O at 1.27 Å, while one other O atom moves 1.7 Å towards the site.", "At a charge of −2 the defect can capture an electron from the conduction-band bottom, which frees 2.32 eV. The atoms then move, by 3.7 amu^½ Å in mass-weighted distance, and give 1.17 eV to phonons, so the emission peaks at 1.15 eV. Of that relaxation, 0.33 eV is the correction for the cell's size, mostly for the ions' polarisation beyond it. The motion and its forces are only those within the cell. By the forces that set off that motion, the phonons' mean energy is 105 meV, and so the Huang–Rhys factor is 11. That makes the band 0.82 eV wide at half its height in the cold, and 0.84 eV at 300 K. The two states' parabolas cross 0.28 eV up, which is the classical barrier to capture without light. Any error in HSE06's gap passes into these energies. Stiff modes rule the phonons' mean energy, and far softer ones the atoms' motion, so that Huang–Rhys factor can't be trusted. The electron is taken from its band's edge, though by this method it first traps itself in this crystal, by 0.56 eV, which would lower the zero-phonon line by as much. In our tests in GaN, this method's emission peaks were 0.15 to 0.9 eV too low.", "By this method a hole also traps itself in the perfect crystal, by 0.51 eV, so no more than the rest of its depth binds it to the defect.", "These numbers aren't settled, and are only for information. Counted from the valence-band top, the runs put the level (+1/−2) at 1.13 eV.", "O₂ is taken as no richer than at 1000 K and 1 bar, and all else is at 0 K. With the Fermi level less than 1.54 eV below the conduction-band bottom its energy is below zero, so it would form until it had pushed the Fermi level back.", "The size correction reaches 1.8 eV, so the energy at a charge of −3 is less sure. Each charge's spin was chosen at a k-point that splits degenerate levels, and in PBEsol unless another came close there, so a higher one may be the true one. Only the nearest neighbours are listed, so longer bonds may be left out. In such a compound of Bi, HSE06's gap may be too wide as well as too narrow, and the levels' depths err with it. The edges' error also passes into the formation energies of charged states, and of those with a shallow or localised carrier.", "The remaining notes are on the crystal's structure and ground state.", "The ground state's band edges weren't searched for again with spin–orbit coupling, so its gap with that may be too wide.", "Without spin–orbit coupling, a wide gap in r²SCAN of an oxide of Bi is typically within about 10% of the measured edge of absorption."]}, "run_times": {"this_property": ["Our DFT code, r²SCAN single point (68 atoms, 18 k-points): 20 s on 16 vCPUs (AMD EPYC).", "Our DFT code, HSE06 single point with band energies (68 atoms, 12 k-points, bands at 2 k-points): 6.1 min on 32 vCPUs (AMD EPYC).", "Our DFT code, r²SCAN single point with band energies (68 atoms, 30 k-points, bands at 4 k-points): 18 s on 16 vCPUs (AMD EPYC).", "Our DFT code, r²SCAN DFPT Γ-point phonons, permittivity and Born charges with their ground state (68 atoms, 18 k-points, further k-points of its own for the field's response): 7.0 min on 16 vCPUs (AMD EPYC).", "pydefect, finite-size charge corrections, 79 runs: 2 to 12 s each on 4 vCPUs, summing to 4.4 min.", "Its runs, timed or not, include those on the perfect crystal, and any on an element, but not those behind its hull of competing phases."]}}